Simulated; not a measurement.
{"film": "organosilicate glass (SiCOH) with CH₂ as a quarter of its bridges", "guest": "Bi", "charge": "0", "method": "Plane-wave PAW DFT in our DFT code, at Γ, in fixed periodic cells with one added atom of the guest. Many starts were proposed by a learned potential, and r²SCAN found every structure here, with a cutoff of 330 eV, coarse grids and a held total spin. Energies are single points at those structures, with a free spin and the program's search for lower electronic states, in r²SCAN, r²SCAN+rVV10 and PBEsol at 570 eV, and in HSE06 and DD-PBE0 at 510 eV. (The cutoffs are smooth, and the program's warnings quote their upper ends, 10% higher.) Another method may prefer another site, spin or path than r²SCAN's. DD-PBE0 is PBE0 with 1/ε∞ of exact exchange, here 0.44. A full shell with a wide gap was tested for a magnetic state only in r²SCAN. There is no spin–orbit coupling, and no thermal or zero-point term. A cell's highest filled and lowest empty Kohn–Sham levels are given where they lie at the guest, shifted for its images, which can put them outside the gap.", "cells": "The film is modelled by 5 periodic cells, with no surface, which were chosen from 12 for a low energy and a wide gap. Each was built from chosen groups, with no dangling bond, by Wooten, Winer and Weaire's bond switching on our own rough springs, at a chosen 1.75 g/cm³, so its chemistry is assumed, and a deposited film has more defects. The learned potential PET-MAD-S 1.6 then relaxed each, with or without a brief anneal, and kept whichever of 50 or more local disturbances lowered it, and r²SCAN+rVV10 relaxed it to zero stress. This record uses 3 of them.", "check_against_measurements": "This film and charge haven't been checked. In the method's main check, which it missed, singly charged ions' barriers in SiO₂ and As₂Se₃ were about a quarter too low. Six looser comparisons were from 56% too low to 31% too high, and four disputed or doubtful measurements were missed by factors of 2 to 9.", "known_errors": "Cells' barriers scatter by a median 21% of their mean. A missed chain leaves a barrier too high, and a missed site too low. Searched twice as hard from another seed, 11 barriers under 2.8 eV moved by a mean of 7% (37% at worst). Higher ones are usually too high: 11 moved by a mean of 12% (39% at worst), mostly downwards. The RPA, at r²SCAN's structures, differed from 113 full shells' barriers by a mean of 4%, and VASP's r²SCAN from 14 barriers by 1%. In cells four times as large, 9 barriers at charge +1 moved by a mean of 1.4%, and 3 other saddles weren't found again. Real films have rarer and deeper traps, and other defects, than a few small cells do.", "film_alone": {"atoms_in_a_cell": {"Si": 32, "C": 16, "O": 48, "H": 32}, "density_g_per_cm3": 1.85, "r²SCAN_permittivity_at_Γ_as_a_median_of_three_cells": {"static": 3.51, "optical": 2.25}, "gap_at_Γ_eV": {"r²SCAN": 5.6, "r²SCAN+rVV10": 5.43, "PBEsol": 5.04, "HSE06": 6.34, "DD-PBE0": 8.67}}, "definitions": "A cell's barrier is the highest top on the lowest chain of hops found that takes the guest from its lowest site to a site at least 10 Å away, and counts from the lowest site. The search, in r²SCAN, pulled the guest from the low sites in many directions, ran elastic bands between some of them, converged the saddles that mattered, and relaxed to both sides of each. The other methods were run only at the first site and r²SCAN's one or two highest tops, so they can miss their own highest. It's that atom's own barrier, with no field and no other defect. The charge is the whole cell's, and the barrier has no correction for its images. The film's strain energy is that of its atoms as they stand, with the guest taken away, over the untouched film. Its lasting change compares the last site with the first, each emptied and relaxed. Two of the film's atoms count as bonded up to 0.33 Å over their covalent radii's sum, unless both are Si, Ge, B or P and they share two or more N, O or C neighbours. A bond is listed as broken or made only if their distance also changes by over 0.5 Å, and a metal's contacts with metals, Si or Ge aren't listed.", "this_charge's_mean_energy_over_the_stablest_at_mid-gap_eV": {"r²SCAN": 0.0, "HSE06": 0.0}, "mean_barrier_eV": {"r²SCAN": 1.74, "r²SCAN+rVV10": 1.68, "PBEsol": 1.47, "HSE06": 1.8, "DD-PBE0": 1.81}, "methods_spread_percent_of_r²SCAN's": 20, "methods_agree_on_the_cells'_order": true, "rates": {"about": "log₁₀ of the rate a second of such a move, from each method's mean barrier, with an assumed prefactor of 10¹³ a second, no field, and the film and the charge unchanged. An error of 0.2 eV is 1.5 powers of ten at 400 °C.", "100 °C": {"r²SCAN": -10.5, "r²SCAN+rVV10": -9.7, "PBEsol": -6.9, "HSE06": -11.3, "DD-PBE0": -11.4, "r²SCAN's_slowest_and_fastest_cells": [-14.6, -6.5]}, "400 °C": {"r²SCAN": 0.0, "r²SCAN+rVV10": 0.4, "PBEsol": 2.0, "HSE06": -0.5, "DD-PBE0": -0.6, "r²SCAN's_slowest_and_fastest_cells": [-2.3, 2.2]}}, "by_cell": {"cell 1": {"search": "143 pulls and 6 bands met 21 sites and 9 converged saddles, in 4,886 force calls, of which the last 3,730 gained little or nothing.", "barrier_eV": {"r²SCAN": 2.04, "r²SCAN+rVV10": 1.95, "PBEsol": 1.69, "HSE06": 2.11, "DD-PBE0": 2.06}, "r²SCAN": {"lowest_site": {"film's_bonds_changed": "none", "neighbours_Å": "none (the nearest is H at 3.41)", "guest's_Bader_charge_e": 0.08, "cell's_moment_μB": 3.0, "guest's_Hirshfeld_moment_μB": 2.65, "highest_filled_level": {"over_the_film's_valence_edge_eV": 2.0, "share_on_the_guest": 0.81}, "lowest_empty_level": {"over_the_film's_valence_edge_eV": 4.27, "share_on_the_guest": 0.74}, "film's_strain_energy_eV": 0.0, "atoms_within_3.6_Å_of_the_guest_xyz": "H -0.16 -2.16 2.64"}, "highest_top": {"distance_from_the_lowest_site_Å": 7.9, "film's_bonds_changed_since_then": "none", "neighbours_Å": "none (the nearest is H at 2.68)", "guest's_Bader_charge_e": 0.17, "cell's_moment_μB": 3.0, "guest's_Hirshfeld_moment_μB": 2.19, "highest_filled_level": {"over_the_film's_valence_edge_eV": 2.4, "share_on_the_guest": 0.56}, "lowest_empty_level": {"over_the_film's_valence_edge_eV": 4.0, "share_on_the_guest": 0.6}, "film's_strain_energy_eV": 1.19, "atoms_within_3.6_Å_of_the_guest_xyz": "H 1.30 -1.53 1.77; H -0.65 -0.52 -2.62; H -1.44 0.11 2.38; H 2.72 -0.54 -0.17; O -0.22 2.01 -2.33; C -1.98 -0.83 2.28; O 2.08 2.19 -0.96; O -3.10 -0.50 -0.60; O 1.82 0.27 -2.68; Si 1.38 1.80 -2.38; C 0.92 -2.36 2.36; Si -3.32 -0.74 1.00; Si -0.95 -2.36 2.53"}, "hops": [{"top_eV": 1.78, "neighbours_at_the_top_Å": "none (the nearest is H at 2.74)", "next_site_eV": 1.62, "neighbours_there_Å": "none (the nearest is H at 2.64)", "guest_moves_Å": 5.8, "film's_largest_move_Å": 1.0}, {"top_eV": 2.04, "neighbours_at_the_top_Å": "none (the nearest is H at 2.68)", "next_site_eV": 0.15, "neighbours_there_Å": "none (the nearest is H at 3.00)", "guest_moves_Å": 6.2, "film's_largest_move_Å": 0.9, "lesser_sites_passed": 1}], "film's_bonds_changed_at_the_end": "none", "lasting_change_in_the_film_eV": 0.0}}, "cell 2": {"search": "4 paths that a learned potential proposed, 191 pulls (5 of them drawing together atoms of the film that had lost a bond) and 16 bands met 59 sites and 18 converged saddles, in 8,444 force calls, of which the last 3,703 gained little or nothing.", "barrier_eV": {"r²SCAN": 1.74, "r²SCAN+rVV10": 1.73, "PBEsol": 1.57, "HSE06": 1.74, "DD-PBE0": 1.83}, "r²SCAN": {"lowest_site": {"film's_bonds_changed": {"broken": {"C–H": 1}}, "neighbours_Å": "H 1.81, C 2.32", "guest's_Bader_charge_e": 0.76, "cell's_moment_μB": 1.0, "guest's_Hirshfeld_moment_μB": 0.82, "highest_filled_level": {"over_the_film's_valence_edge_eV": 1.88, "share_on_the_guest": 0.65}, "lowest_empty_level": {"over_the_film's_valence_edge_eV": 3.65, "share_on_the_guest": 0.61}, "film's_strain_energy_eV": 4.64, "atoms_within_3.6_Å_of_the_guest_xyz": "H -1.31 0.31 1.21; C -0.52 -2.26 0.05; H -0.74 -2.43 1.11; H 0.69 1.26 2.44; O 1.95 -2.41 -1.32; Si -2.05 -2.53 -0.94; O 1.80 -0.31 -2.86; O -3.01 -1.25 -1.17; Si 0.88 -3.33 -0.49"}, "highest_top": {"distance_from_the_lowest_site_Å": 0.5, "film's_bonds_changed_since_then": "none", "neighbours_Å": "H 1.88", "guest's_Bader_charge_e": 0.34, "cell's_moment_μB": 1.0, "guest's_Hirshfeld_moment_μB": 0.86, "highest_filled_level": {"over_the_film's_valence_edge_eV": 2.47, "share_on_the_guest": 0.44}, "lowest_empty_level": {"over_the_film's_valence_edge_eV": 3.99, "share_on_the_guest": 0.64}, "film's_strain_energy_eV": 1.72, "atoms_within_3.6_Å_of_the_guest_xyz": "H 0.49 -1.48 1.04; C -0.35 -2.54 0.46; H 0.77 1.09 2.69; H -0.61 -2.78 1.50; O 1.97 -0.60 -2.56; O -2.89 -1.54 -0.81; Si -1.87 -2.76 -0.57; O 1.97 1.97 -2.02; O 2.09 -2.68 -0.96"}, "hops": [{"top_eV": 1.74, "neighbours_at_the_top_Å": "H 1.88", "next_site_eV": 0.24, "neighbours_there_Å": "none (the nearest is H at 2.73)", "guest_moves_Å": 1.5, "film's_largest_move_Å": 2.3, "lesser_sites_passed": 1}, {"top_eV": 1.45, "neighbours_at_the_top_Å": "none (the nearest is H at 2.71)", "next_site_eV": 1.5, "neighbours_there_Å": "H 2.35, O 2.46", "guest_moves_Å": 10.3, "film's_largest_move_Å": 0.7, "lesser_sites_passed": 5}], "film's_bonds_changed_at_the_end": {"made": {"C–H": 1}}, "lasting_change_in_the_film_eV": 0.0}}, "cell 3": {"search": "91 pulls and 2 bands met 16 sites and 4 converged saddles, in 3,269 force calls, until nothing was left to try.", "barrier_eV": {"r²SCAN": 1.44, "r²SCAN+rVV10": 1.35, "PBEsol": 1.15, "HSE06": 1.55, "DD-PBE0": 1.54}, "r²SCAN": {"lowest_site": {"film's_bonds_changed": "none", "neighbours_Å": "none (the nearest is H at 3.42)", "guest's_Bader_charge_e": 0.08, "cell's_moment_μB": 3.0, "guest's_Hirshfeld_moment_μB": 2.6, "highest_filled_level": {"over_the_film's_valence_edge_eV": 1.3, "share_on_the_guest": 0.73}, "lowest_empty_level": {"over_the_film's_valence_edge_eV": 3.63, "share_on_the_guest": 0.7}, "film's_strain_energy_eV": 0.0, "atoms_within_3.6_Å_of_the_guest_xyz": "H 1.37 -0.01 -3.13; H -1.78 -1.71 2.49; H 2.67 0.74 -2.19; H -3.16 1.59 0.11; H -2.32 1.40 2.32"}, "highest_top": {"distance_from_the_lowest_site_Å": 4.0, "film's_bonds_changed_since_then": "none", "neighbours_Å": "none (the nearest is H at 2.66)", "guest's_Bader_charge_e": 0.14, "cell's_moment_μB": 3.0, "guest's_Hirshfeld_moment_μB": 2.23, "highest_filled_level": {"over_the_film's_valence_edge_eV": 2.49, "share_on_the_guest": 0.58}, "lowest_empty_level": {"over_the_film's_valence_edge_eV": 4.08, "share_on_the_guest": 0.63}, "film's_strain_energy_eV": 0.52, "atoms_within_3.6_Å_of_the_guest_xyz": "H 2.03 0.60 1.60; H -0.86 -2.26 1.29; O -2.45 1.68 -0.40; O -2.79 -1.06 -0.62; H 2.10 -2.26 -0.54; C 2.98 0.62 1.09; O 2.70 0.60 -1.79; Si -3.08 0.43 -1.23; Si -2.16 -2.57 -0.77; C -1.30 -3.12 0.78; Si 3.05 1.60 -0.51; O -0.48 3.45 -0.54; O -1.21 -2.62 -2.09; O 2.06 2.89 -0.49; H -3.10 -0.76 1.66"}, "hops": [{"top_eV": 1.44, "top_is": "the highest point of a pull or a band, as no saddle converged", "neighbours_at_the_top_Å": "none (the nearest is H at 2.66)", "next_site_eV": 0.0, "neighbours_there_Å": "none (the nearest is H at 3.42)", "guest_moves_Å": 12.0, "film's_largest_move_Å": 0.0}], "film's_bonds_changed_at_the_end": "none", "lasting_change_in_the_film_eV": 0.0}}}, "doubts": ["Some of these results are doubtful; see the notes after them."], "notes_on_the_results": {"doubts": ["At the highest top in cell 1, in r²SCAN, r²SCAN+rVV10 and PBEsol, much of the spin lies in the film, away from the guest.", "At the highest top in cell 3, in PBEsol, much of the spin lies in the film, away from the guest.", "The highest top in cell 3 is the highest point of a pull or a band, as no saddle converged, so it's rough, and more often too high than too low."]}, "run_times": ["further relaxations at one charge, in r²SCAN at the searches' cutoff, in our DFT code, 3 runs (129 atoms): 1,800 to 5,043 s each on 16 vCPUs (AMD EPYC, Intel Xeon).", "a stretch of the search for hops, in r²SCAN at the searches' cutoff, in our DFT code, 4 runs (129 atoms): 610 to 1,406 s each on one H100.", "single points in r²SCAN, with the search for lower states, in our DFT code, 6 runs (128 to 129 atoms): 105 to 693 s each on 8 vCPUs (AMD EPYC, Intel Xeon).", "single points in r²SCAN, then r²SCAN+rVV10, then PBEsol, with the search for lower states, in our DFT code, 6 runs (129 atoms): 239 to 789 s each on 8 vCPUs (AMD EPYC, Intel Xeon).", "single points in HSE06, then DD-PBE0, with the search for lower states, in our DFT code, 6 runs (129 atoms): 25 to 50 s each on one H100.", "relaxations of the film with the guest taken out, in r²SCAN at the searches' cutoff, in our DFT code, 3 runs (128 atoms): 151 to 300 s each on 4 vCPUs (AMD EPYC, Intel Xeon).", "searches for saddles and their ends with a learned potential, and not DFT, 2 runs (129 atoms): 149 to 223 s each on one shared H100.", "saddles from proposed paths, in r²SCAN at the searches' cutoff, in our DFT code (129 atoms): 144 s on one H100."]}